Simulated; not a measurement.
{"formula": "GaGeTe", "space_group": "R-3m", "property": "Seebeck coefficient against doping and temperature", "of": {"carriers": "electrons"}, "method": {"name": "Boltzmann equation at a constant relaxation time, on HSE06's bands with spin–orbit coupling, as our own script fitted them to its levels and r²SCAN's", "program": "The DFT code and BoltzTraP2 26.3.1", "known_error": "In our tests on 16 doped crystals with gaps under 1 eV in r²SCAN, it missed 66 measured coefficients by 20 μV/K in the median, and nine in ten by under 70. Our checks add no k-points between the lines that a note describes, so a value can occasionally be off by several times what they show, above all where many bands cross near an edge, as in a supercell."}, "notes": ["Each mass is that of one parabolic band with as many electrons and the same conductivity or Seebeck coefficient. Those are of the electrons alone, and count the undoped crystal's own among them.", "The values without an axis are for grains of all orientations side by side.", "While one sign of carrier conducts, the coefficient depends on how the relaxation time changes with energy, and not on its length. The second set of values has scattering in proportion to the density of states, which in doped crystals missed measurements by more, nearly always falling short, and sometimes had the wrong sign.", "The highest power factor is sought among the dopings of 10¹⁷ to 10²¹ per cm³ that give the coefficient the carriers' own sign, and leave the Fermi level within 0.5 eV of the gap.", "Doping only moves the Fermi level in the static crystal's bands, which is crude at 10²¹ per cm³. Phonon drag and polarons are left out, and whether the crystal can be so doped or so heated isn't calculated.", "The remaining notes are on the crystal's structure and ground state.", "Without spin–orbit coupling, a narrow gap in r²SCAN+rVV10 of a compound of Sb, Te, Hg or Tl can be too wide as well as too narrow."], "caution": "Some of these results are doubtful; see the notes after them.", "values": {"net_doping_per_cm3": [1e+18, 1e+19, 1e+20, 1e+21], "seebeck_coefficient_microvolt_per_K": {"300 K": [-480, -285, -114, -22], "600 K": [-568, -371, -182, -44], "900 K": [-520, -418, -226, -66]}, "seebeck_coefficient_with_scattering_by_density_of_states_microvolt_per_K": {"300 K": [-432, -238, -83, -9], "600 K": [-522, -327, -146, -19], "900 K": [-267, -372, -186, -29]}, "seebeck_coefficient_by_axis_microvolt_per_K": {"a": {"300 K": [-483, -288, -116, -23], "600 K": [-572, -374, -186, -47], "900 K": [-575, -422, -230, -71]}, "c": {"300 K": [-474, -279, -107, -20], "600 K": [-558, -362, -174, -37], "900 K": [-399, -406, -216, -53]}}, "conductivity_over_relaxation_time_1e18_per_ohm_m_s": {"300 K": [0.12, 1.2, 12, 97], "600 K": [0.12, 1.2, 11, 95], "900 K": [0.13, 1.1, 11, 91]}, "conductivity_over_relaxation_time_by_axis_1e18_per_ohm_m_s": {"a": {"300 K": [0.13, 1.3, 13, 110], "600 K": [0.12, 1.2, 12, 110], "900 K": [0.14, 1.2, 12, 100]}, "c": {"300 K": [0.12, 1.2, 11, 73], "600 K": [0.11, 1.0, 9.9, 71], "900 K": [0.12, 0.96, 9.2, 67]}}, "undoped_seebeck_coefficient_microvolt_per_K": {"600 K": -94, "900 K": -107}, "undoped_seebeck_coefficient_with_scattering_by_density_of_states_microvolt_per_K": {"600 K": 460, "900 K": 279}, "undoped_seebeck_coefficient_by_axis_microvolt_per_K": {"a": {"600 K": -473, "900 K": -372}, "c": {"600 K": 277, "900 K": 178}}, "undoped_conductivity_over_relaxation_time_1e18_per_ohm_m_s": {"600 K": 0.0028, "900 K": 0.067}, "undoped_conductivity_over_relaxation_time_by_axis_1e18_per_ohm_m_s": {"a": {"600 K": 0.0021, "900 K": 0.052}, "c": {"600 K": 0.0043, "900 K": 0.096}}, "undoped_carriers_of_each_sign_per_cm3": {"600 K": 1.2e+16, "900 K": 3.2e+17}, "fermi_level_above_the_conduction_band_bottom_eV": {"300 K": [-0.08, -0.02, 0.08, 0.39], "600 K": [-0.21, -0.09, 0.05, 0.38], "900 K": [-0.36, -0.19, 0.01, 0.37]}, "conductivity_mass_in_electron_masses": {"300 K": [0.23, 0.23, 0.24, 0.29], "600 K": [0.24, 0.24, 0.25, 0.3], "900 K": [0.25, 0.25, 0.26, 0.31]}, "seebeck_mass_in_electron_masses": {"300 K": [0.9, 0.9, 0.91, 0.74], "600 K": [0.89, 0.89, 0.88, 0.75], "900 K": [0.87, 0.87, 0.86, 0.76]}, "highest_power_factor_over_relaxation_time_1e10_W_per_m_K2_s": {"300 K": 16, "600 K": 39, "900 K": 64}, "doping_at_that_power_factor_per_cm3": {"300 K": 7e+19, "600 K": 2e+20, "900 K": 2e+20}, "seebeck_coefficient_at_that_power_factor_microvolt_per_K": {"300 K": -136, "600 K": -148, "900 K": -157}, "gap_of_these_bands_eV": 0.8}, "structure": {"cell": {"a": 4.05, "c": 35.078}, "sites": [["Ga", "6c", 0, 0, 0.2472], ["Ge", "6c", 0, 0, 0.178], ["Te", "6c", 0, 0, 0.3835]], "relaxed_in": "r²SCAN+rVV10", "starting_structure": "a calculated one from the Materials Project"}, "ground_state": {"method": "r²SCAN+rVV10", "program": "dft", "energy_above_hull_meV_per_atom": 0, "magnetic_order": "none"}, "notes_on_the_results": {"notes": ["The bands are r²SCAN's, corrected by a fit to HSE06's own levels at 50 k-points. Near the edges the fit misses a point that is left out of it by about 2 meV, on average.", "The bands have a gap of 0.80 eV, against a gap of 0.48 eV in r²SCAN with spin–orbit coupling. HSE06 was made self-consistent on a thin k-mesh, which can widen a narrow gap by about 0.05 eV.", "Within 0.3 eV of their bottom, the conduction bands have minima at a point near k = (0, 0.44, 0.59) (6 valleys) and at the zone-boundary point k = (0, 0, 1.5) (one valley, 0.01 eV higher). Here k is in the reciprocal axes of the conventional cell. Valleys with a barrier of under 15 meV between them count as one. Where two bands cross, the interpolation can make the crossing look like a valley.", "The sums count the calculated bands' states within 1.2 eV of the band edges, with BoltzTraP2's limit on the Fermi function's argument (fd._FD_XMAX) set to 60. For the second set, our script finds the mean squared velocity at each energy in bins of 0.005 meV, on up to eight randomly shifted k-meshes.", "BoltzTraP2 interpolated the bands from 1,100 k-points that symmetry leaves distinct, and misses further points near the edges by about 1 meV. The crystal's lattice planes lie up to 11.7 Å apart, so each k-point near a band edge was put on a line of 16 across the zone, at right angles to those planes. As a check, the sums were repeated with lines of half as many, and with a Fourier series that is smoother from one line to the next, each time with other random shifts. That changes the given tables of Seebeck coefficients and conductivities by 1% or less, with a coefficient's size taken as at least 86 μV/K and at most 500.", "The undoped crystal's own electrons and holes change the coefficient by 10 μV/K or more up to 10¹⁸ per cm³ at 900 K, and the second set's often at heavier doping and lower temperature too. Those values hang on the gap, and on giving electrons and holes the same relaxation time.", "The undoped values hang on the gap, and the coefficient above all on the assumption that electrons and holes have the same relaxation time. At 600 and 900 K the two sets disagree even in its sign, so the bands alone don't settle it. At 600 K they hold only for a perfect crystal, since a real one's defects can outnumber so few carriers. At 300 K so few carriers cross the gap that they aren't given."]}, "run_times": {"this_property": ["r²SCAN single point, 2 runs (6 atoms): 6 s (64 k-points) and 7 s (338 k-points) on 4 vCPUs (AMD EPYC).", "r²SCAN single point with band energies, 2 runs (6 atoms, 169 k-points): 9 s (bands at 14 k-points) and 13 s (bands at 88 k-points) on 4 vCPUs (AMD EPYC).", "r²SCAN+SOC single point with band energies, 10 runs (6 atoms, 98 k-points): from 9 s (bands at 22 k-points) to 28 s (bands at 139 k-points) on 16 vCPUs, summing to 2.9 min.", "r²SCAN+SOC single point with band energies, 2 runs (6 atoms, 98 k-points): 16 s (bands at 5 k-points) and 19 s (bands at 21 k-points) on 4 vCPUs (AMD EPYC).", "Gaussian-process model of a hybrid's correction to the bands, 3 runs: 1 s each on 4 vCPUs (Intel Xeon), summing to 3 s.", "HSE06+SOC single point with band energies, 2 runs (6 atoms, 25 k-points, light settings): 71 s (bands at 20 k-points) and 2.1 min (bands at 25 k-points) on 16 vCPUs (AMD EPYC).", "BoltzTraP2, band interpolation and Boltzmann transport, 3 runs (6 atoms, 7 bands): from 41 s to 64 s (both of those: 1,100 irreducible k-points) on 4 vCPUs (AMD EPYC), summing to 2.6 min.", "BoltzTraP2, band interpolation and search for valleys (6 atoms, 7 bands, 272 irreducible k-points): 15 s on 4 vCPUs (AMD EPYC).", "Together these used 1.9 vCPU-hours."]}}